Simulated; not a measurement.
{"formula": "FeCoAlSi", "space_group": "F-43m", "property": "magnetocrystalline anisotropy and orbital moments", "method": {"name": "r²SCAN with spin–orbit coupling, in the projected form, by second variation, summed by tetrahedra", "program": "dft", "known_error": "On 20 ferromagnetic metals in our tests, given their measured structures and orders, it had the measured easy direction for 16 and the anisotropy constant within a factor of two for 10, but another order can reverse its sign. r²SCAN has no unique form for spins that can tilt. On 60 random magnets with small cells, in the DFT code but with smearing, older PAW data and coarser k-meshes, the spin–orbit part in its multicollinear form, which we trust less, differed from the projected form's by a median of 21%, and had the other sign for 6. In the projected form, second variation came within 10% of self-consistent runs for 56 of the 58 of those that had both."}, "notes": ["The anisotropy is for 0 K, and includes the dipolar energy. We haven't tested the orbital moments against measurements.", "The remaining notes are on the crystal's structure and ground state.", "r²SCAN puts the magnetic metals Cr, Fe and Co too low in energy beside many of their compounds, so one that has been made can seem unstable, most of all where that element is among its competing phases.", "r²SCAN can give a metal moments that are too large, or that the real one lacks, and can choose the wrong order."], "caution": "The crystal's structure or ground state is in some doubt; see the notes after the results.", "values": {"anisotropy_constant_MJ_per_m3": 0.18, "anisotropy_energy_meV_per_magnetic_atom": 0.047, "easy_axis": "c", "direction_is_clear_of_the_k_point_error": true, "orbital_moments_μB": {"spins along c": {"Fe": 0.007, "Co": 0.009}, "spins along a": {"Fe": 0.013, "Co": 0.011}}}, "structure": {"cell": {"a": 5.549}, "sites": [["Fe", "4a", 0, 0, 0], ["Co", "4b", 0.5, 0.5, 0.5], ["Al", "4c", 0.25, 0.25, 0.25], ["Si", "4d", 0.75, 0.75, 0.75]], "relaxed_in": "r²SCAN", "starting_structure": "a calculated one from the Alexandria database"}, "ground_state": {"method": "r²SCAN", "program": "dft", "energy_above_hull_meV_per_atom": 20, "magnetic_order": "antiferromagnetic"}, "notes_on_the_results": {"notes": ["In the calculated order, spins are opposed in 2/3 of the Fe–Fe pairs at 3.92 Å and in none at 5.55 Å. The real crystal's pattern can be another.", "Spin–orbit coupling is added to the collinear state by second variation. In r²SCAN the spin moments within atomic spheres are Fe ±0.75, Co ±0.26 μB.", "The easy axis is c. Spins at right angles to it, along a, cost 0.047 meV per magnetic atom more, so K = 0.176 MJ/m³, to within about 0.010 from the k-points and how they are summed. The order has less symmetry than the crystal, and this is for the domain whose spins are reversed by the shortest step along [011] and kept by that along [110].", "In meV per magnetic atom, the energy along a less that along c is made of +0.042 from spin–orbit coupling in second variation with smearing, +0.003 from removing the smearing and +0.003 from the dipolar fields between the atoms (without a sample's shape). Half the change in each element's spin–orbit energy is Fe +0.030, Co +0.011, Al +0.000, Si +0.000. That splits what two elements cause together equally between them, and would add up to the first part if second order were exact.", "Orbital moments are means over a site's atoms, projected on orthogonalised (Löwdin) atomic orbitals, in second variation, and positive where parallel to the atom's spin.", "The dipolar part is summed over the spin density of the run without spin–orbit coupling. It leaves out each atom's field on itself, taking an atom to be all the points that lie nearest to it. With touching spheres as the atoms, it would be +0.002 meV per magnetic atom, in place of +0.003.", "In its projected form, r²SCAN sees the spin density only along the direction that is being tested, so a tilt of the spins away from that direction has no exchange field.", "The moments in this calculation differ from the ground state's by up to 0.10 μB, so it may be in another electronic state, with another anisotropy.", "The finest k-mesh has 4,000 points. The directions' energies are summed on it by tetrahedra, which have no smearing but converge more slowly with the k-mesh. The density, the spin and orbital moments and the elements' shares have a Gaussian smearing of 0.1 eV. The PAW data and the cutoff, of 561 eV, are the defaults of the DFT code.", "The remaining notes are on the crystal's structure and ground state.", "In its magnetic order, a distortion strains the crystal by up to 0.7%, which is averaged out in the structure that is given."]}, "run_times": {"this_property": ["r²SCAN single point (8 atoms, 500 k-points, spin-polarised): 39 s on 4 vCPUs (Intel Xeon).", "NumPy and SciPy, dipolar sum over the spin density: 7 s on 4 vCPUs (Intel Xeon).", "r²SCAN single point with force-theorem magnetic anisotropy, continued from the converged state (8 atoms, 500 k-points, 4,000-point k-mesh for the non-self-consistent bands, spin-polarised): 7.1 min on 4 vCPUs (Intel Xeon).", "Together these used 31 vCPU-minutes."]}}